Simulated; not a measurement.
{"formula": "BiMo2S2", "space_group": "P2_1/m", "property": "electric field gradients and quadrupole couplings", "method": {"name": "r²SCAN", "program": "dft", "known_error": "In our tests on 74 crystals, 83 quadrupole couplings of various elements lay typically 10% from the measured ones, and within 25% four times in five, though small ones can be far off."}, "notes": ["The gradients are for atoms at rest. Vzz is the tensor's principal value of largest size. A coupling is the size of eQVzz/h, for the isotope's tabulated quadrupole moment Q (Stone, IAEA, INDC(NDS)-0833, 2021, and for Bi arXiv:2503.19488). A site's number counts its element's sites in the structure's order. The gradients are calculated with harder PAW data than usual, which can change the gradients at elements other than Bi by about a tenth.", "Spin–orbit coupling is left out, which can move the gradients at and beside Bi. In our tests it moved some heavy elements' by next to nothing, and Bi's in Bi₂Se₃ by over half."], "caution": "Some of these results are doubtful; see the notes after them.", "structure": {"cell": {"a": 6.658, "b": 3.238, "c": 9.88, "beta": 108.23}, "sites": [["Bi", "2e", 0.0153, 0.25, 0.1679], ["Mo", "2e", 0.1011, 0.25, 0.6101], ["Mo", "2e", 0.3461, 0.25, 0.0213], ["S", "2e", 0.4592, 0.25, 0.8173], ["S", "2e", 0.7345, 0.25, 0.4943]], "relaxed_in": "r²SCAN", "starting_structure": "a calculated one from the Alexandria database"}, "values": {"sites": {"Bi": {"Vzz_1e21_V_per_m2": 73.0, "asymmetry": 0.24, "Vzz_axis": "along b (towards a neighbouring Bi)", "isotope": "209Bi", "quadrupole_coupling_size_MHz": 745, "highest_NQR_line_MHz": 124}, "Mo1": {"Vzz_1e21_V_per_m2": -6.94, "asymmetry": 0.39, "isotope": "95Mo", "quadrupole_coupling_size_MHz": 3.69, "highest_NQR_line_MHz": 1.08}, "Mo2": {"Vzz_1e21_V_per_m2": -0.36, "asymmetry": 0.08, "isotope": "95Mo", "quadrupole_coupling_size_MHz": 0.19, "highest_NQR_line_MHz": 0.057}, "S1": {"Vzz_1e21_V_per_m2": -1.82, "asymmetry": 0.87, "isotope": "33S", "quadrupole_coupling_size_MHz": 3.05, "highest_NQR_line_MHz": 1.71}, "S2": {"Vzz_1e21_V_per_m2": -4.33, "asymmetry": 0.12, "isotope": "33S", "quadrupole_coupling_size_MHz": 7.27, "highest_NQR_line_MHz": 3.64}}}, "ground_state": {"method": "r²SCAN", "program": "dft", "energy_above_hull_meV_per_atom": 73, "magnetic_order": "none"}, "notes_on_the_results": {"notes": ["By Löwdin's projections, Bi's p orbital along the axis of Vzz holds 0.89 electrons, and the two across it 1.22 each on average. These counts move charge from anions to cations, so they compare only between sites with like neighbours, and to about 0.03 electron. In our tests such counts followed large changes of a gradient, but not always those of about 10%.", "At Mo1, Mo2, S1 and S2, a coarser mesh of k-points may change the gradient by up to a quarter, or by 0.04 × 10²¹ V/m² where it is small.", "Where the asymmetry is near 1, Vzz's sign and axis say little."]}, "run_times": {"this_property": ["r²SCAN single point with electric field gradients, 2 runs (10 atoms, 800 eV cutoff): 49 s (910 k-points) and 95 s (1,944 k-points) on 16 vCPUs (Intel Xeon).", "r²SCAN single point (10 atoms, 432 k-points): 20 s on 16 vCPUs (Intel Xeon).", "Together these used 44 vCPU-minutes."]}}